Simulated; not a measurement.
{"title": "H₂O breaking the Si–O back bond of (*O)₃SiF, on α-cristobalite SiO₂(101) with 4.9 single silanols per nm² (strained by +4%)", "sort": "cleavage of a back bond", "process": "chemical etching, by neutral molecules or atoms in a vacuum, with no ions, light or solvent", "equation": "(*O)₃SiF + H₂O(g) → (*O)₂SiF(OH) + *OH", "notation": "A star marks an atom that is bound to the rest of the solid, a dot a dangling bond, and (g) one molecule or atom in the gas.", "surface": "α-cristobalite SiO₂(101) with 4.9 single silanols per nm². The slab was stretched by 4% along both directions of its plane, and its held atoms kept their heights. On the reacting Si atom, F took the place of OH.", "molecules": ["H₂O, water"], "series": [{"series": "A molecule breaks one of a surface atom's bonds (the proton's relay: none; the surface: α-cristobalite SiO₂(101) with 4.9 single silanols per nm²; the site: 1; the bond: to *O (a back bond); the atom's end groups: F; the atom's bonds to the solid: 3; the strain, in %: 4)", "what_changes": "the etchant", "here": "H₂O"}, {"series": "A molecule breaks one of a surface atom's bonds (the etchant: H₂O; the proton's relay: none; the surface: α-cristobalite SiO₂(101) with 4.9 single silanols per nm²; the site: 1; the bond: to *O (a back bond); the atom's end groups: F; the atom's bonds to the solid: 3)", "what_changes": "the strain, in %", "here": "4"}], "method": {"slab": "The slab was cut from the bulk crystal, with two sheets of tetrahedra. Its lowest layers are held at the bulk's places, and their cut bonds are capped with H. Its top was annealed with the learned potential PET-MAD-S 1.6, and r²SCAN+rVV10 then chose among several forms. For this record DFT relaxed all but the 40 held atoms of the slab's 111 (Si₃₂H₁₅O₆₃F), in a periodic cell of 13.37 by 13.37 Å at 99° (1.76 nm²) that is 22.5 Å high. The cell's sides and the held atoms' places were set beforehand, with our DFT code, another plane-wave PAW code.", "dft": "Plane-wave PAW DFT in VASP 6.6.1, with a cutoff of 500 eV, the Γ point alone, Gaussian smearing of 0.01 eV and a dipole correction. Each gas is one molecule in a box, at the same cutoff. The PAW datasets are VASP's F_GW_new, H_GW, O_GW_new and Si, whose projectors are applied in real space on slabs. Structures were converged on r²SCAN+rVV10's own forces, to 0.03 eV/Å unless a doubt says otherwise, by our optimiser, in which a learned potential only chooses the next point. Each energy is then a single point from a fresh start, with its total moment held at a whole number. Where a closed shell on a slab had orbitals that polarise easily, or a narrow gap, a start with opposed moments was tried too, and a triplet if that won, if the gap was narrow or, in r²SCAN+rVV10, if one atom had filled and empty levels close together. A molecule with a small gap was tried at other total moments. Other methods began from r²SCAN+rVV10's moments, and on a slab kept an open shell's total. The lowest state is given, and that search can miss a lower one. The values in HSE06-D3(BJ), rev-vdW-DF2 and RPBE are such single points on r²SCAN+rVV10's structures, and not those methods' own minima or saddles. RPBE has no dispersion term, so can put a state that dispersion binds, as it does a large adsorbed molecule, far too high. Short launches in RPBE start each run, seed its spins, and print the charges of r²SCAN+rVV10's orbitals, which they then hold still. Their energies and forces, of which VASP can warn, aren't used. HSE06's exact exchange is on VASP's coarser grid (PRECFOCK = Fast), which by an estimate puts about 1% of such cases off by 0.02 to 0.05 eV, or over 10% of a small value.", "search": "Paths were searched with the potential PET-MAD (PET-MAD-S 1.6, learned from r²SCAN without spin), with D3(BJ) added. From 3 choices of reacting atoms it relaxed 171 poses with the bonds half made, tried to climb from 21 of them to saddles, and drove the bonds from 16 other starts, and found 37 paths, repeats included. 6 of the lowest paths were then tried in DFT. The record gives one that runs downhill from the gas if there is one, and otherwise the lowest, preferring those without side reactions. Each saddle has a negative curvature in DFT, and was followed down on both sides. A lower path, or another reaction altogether, may exist. Any barrier between the gas and the path's start wasn't searched for in DFT. Beside those counts, a second search from 32 new starts, with another learned potential, offered DFT two further paths. The path that is given came from it. The lowest product was also sought by a second search, from new starts. Adsorbed forms were then sought again, by 268 relaxations on PET-MAD, this time also keeping those in which a proton passes to a base. DFT relaxed none of the new forms. That further search for adsorbed forms also began on O atoms within 5.8 Å of the reacting atom, as it did in only a few like steps.", "clusters": "A value “on a cluster” is the slab's in HSE06-D3(BJ), plus the named method's less HSE06-D3(BJ)'s on H7FO4Si2, which is cut from each structure around the reacting atoms, with H on its 5 cut bonds. A gas is its own cluster. Those runs are PySCF's, all-electron and scalar-relativistic (X2C), with density fitting and no counterpoise correction. The functionals are in x2c-TZVPPall with added diffuse functions, and the VV10 and rVV10 terms are evaluated on densities that were converged without them. CCSD(T) is on restricted Hartree–Fock orbitals in x2c-TZVPPall, with a frozen core, and without the empty natural orbitals that MP2 and HSE06 hardly fill. MP2 adds those orbitals and the step to x2c-QZVPPall with diffuse functions, without extrapolating. Whatever the cluster leaves out, such as most of a molecule's binding by dispersion, stays the hybrid's. As a test of the cut, the change from r²SCAN+rVV10 to HSE06-D3(BJ) in the barrier differs by 0.08 eV between cluster and slab, or 5% of that value. In six steps of deposition, ωB97M-V's values on a cluster lay a mean 0.07 eV (6%) from its values on the whole slab in our DFT code, mostly binding more, and 0.19 eV (25%) for one adsorption.", "zero_point_terms": "They are harmonic, from the vibrations of 9 atoms at and around the reacting bonds, with all the others held. DFT's are from central differences of 0.03 Å, which soften the turning of an X–H, so that a free H₂'s or HF's reads up to about 200i cm⁻¹. "}, "known_errors": ["Where 17 saddles from the same search were set against experiments, mostly for small molecules on silicon and metals, r²SCAN+rVV10's energy from the gas was off by 0.38 eV on average (70% of their mean size), and too low in 16. Against seven measured activation energies of eliminations from silanes, halodisilanes and germanes in the gas, r²SCAN+rVV10 with zero-point terms was off by 0.18 eV on average (8%), and missed our mark on the changes between like reactions (0.28 eV off, or about 100% of their mean size). On those molecules ωB97M-V (7%) and CCSD(T) (5%) met our marks. The highest step of one atom's removal didn't predict the measured activation energies of eight whole etches of Si and SiO₂, and missed our mark. Three of those, all by halogens or their atoms, had a stage for which no path to a stable product was found, and the other five were off by 0.8 eV on average (about 80%). These checks, and any counts of repeated searches, are from calculations in our DFT code, another code. The quickest 26 of 28 steps that were searched afresh in both codes had the same sort of outcome, though in one a search found only a part of the path. Their r²SCAN+rVV10 barriers and other energies differed by a mean 0.018 eV (under 2%), and by at most 0.05 eV but for two reaction energies (0.13 and 0.28 eV), whose searches probably found different products. The other 2 weren't compared.", "In a random 44 steps with a whole barrier, a harder search from another seed moved that by a mean 0.04 eV (3%), and lowered no highest saddle by over 0.05 eV, but in two it found only a barrier 0.3 or 0.5 eV (5 or 48%) higher. Of eight with a partial or stray path, it lowered one by 1.05 eV (75% of those barriers' mean). Of 11 with no barrier, it gave a saddle in one. ", "Energies are electronic ones, extrapolated to no smearing, with no zero-point, thermal or entropy terms and no spin–orbit coupling. They hold for this slab and coverage, and the slab's size wasn't varied for this case.", "A lower adsorbed form may still lie nearby. "], "doubts": ["Some of these results are doubtful; see the notes after them."], "reacting_bonds": {"mechanism_searched": "The reacting Si atom gains OH, and the O atom from which it parts gains H.", "site_and_mechanism": "directly", "bonds_to_form": ["Si81–O112", "O85–H113"], "bonds_to_break": ["O112–H113", "Si81–O85"]}, "outcome": "One saddle was found on the path.", "values": [{"quantity": "barrier", "definition": "The energy of the saddle less that of the adsorbed complex. The path itself starts 0.41 eV above the latter, and no barrier between those two was calculated.", "eV": {"r²SCAN+rVV10": 1.5, "CCSD(T) on a cluster": 1.81, "HSE06-D3(BJ)": 1.65, "rev-vdW-DF2": 1.45, "RPBE": 1.82, "ωB97M-V on a cluster": 1.68}, "agreement": "The slab's 3 methods with dispersion span 0.20 eV, or 13% of r²SCAN+rVV10's value.", "zero_point_term_to_add_eV": {"r²SCAN+rVV10": -0.1}}, {"quantity": "saddle's energy from the gas", "definition": "The energy of the saddle less that of the reactants apart. It's negative where the saddle lies below the gas's level.", "eV": {"r²SCAN+rVV10": 0.81, "CCSD(T) on a cluster": 1.13, "HSE06-D3(BJ)": 0.96, "rev-vdW-DF2": 0.82, "RPBE": 1.42, "ωB97M-V on a cluster": 1.0}, "agreement": "The slab's 3 methods with dispersion agree on the sign, and span 0.15 eV, or 19% of r²SCAN+rVV10's value. RPBE, without dispersion, has the same sign as r²SCAN+rVV10.", "zero_point_term_to_add_eV": {"r²SCAN+rVV10": 0.0}}, {"quantity": "reverse barrier", "definition": "The energy of the saddle less that of the path's end.", "eV": {"r²SCAN+rVV10": 0.81, "CCSD(T) on a cluster": 0.95, "HSE06-D3(BJ)": 0.82, "rev-vdW-DF2": 0.67, "RPBE": 0.72, "ωB97M-V on a cluster": 0.89}, "agreement": "The slab's 3 methods with dispersion span 0.15 eV, or 19% of r²SCAN+rVV10's value.", "zero_point_term_to_add_eV": {"r²SCAN+rVV10": -0.08}}, {"quantity": "adsorption energy", "definition": "The energy of the adsorbed complex less that of the reactants apart. It's negative where the gas binds, before it reacts. Only places near the reacting sites were searched.", "eV": {"r²SCAN+rVV10": -0.68, "CCSD(T) on a cluster": -0.68, "HSE06-D3(BJ)": -0.69, "rev-vdW-DF2": -0.63, "RPBE": -0.4, "ωB97M-V on a cluster": -0.68}, "agreement": "The slab's 3 methods with dispersion agree on the sign, and span 0.06 eV, or 9% of r²SCAN+rVV10's value. RPBE, without dispersion, has the same sign as r²SCAN+rVV10.", "zero_point_term_to_add_eV": {"r²SCAN+rVV10": 0.11}}, {"quantity": "reaction energy", "definition": "The energy of the path's end less that of the reactants apart. It's negative where the step releases energy. The product is the minimum in which this path ends, and may not be the lowest.", "eV": {"r²SCAN+rVV10": 0.0, "CCSD(T) on a cluster": 0.18, "HSE06-D3(BJ)": 0.14, "rev-vdW-DF2": 0.15, "RPBE": 0.7, "ωB97M-V on a cluster": 0.11}, "agreement": "The slab's 3 methods with dispersion span 0.15 eV.", "zero_point_term_to_add_eV": {"r²SCAN+rVV10": 0.08}}, {"quantity": "reaction energy to the lowest product found", "definition": "The same equation's energy, to the lowest product of a separate search over sites and conformers, which a learned potential proposed and DFT relaxed. No path to that product was calculated. This case's series take this value. Its route or site: directly. In it O57 is bonded to H113 and Si53; Si81 is bonded to F111, O78, O112 and O85; O112 is bonded to H114 and Si81; H113 is bonded to O57.", "eV": {"r²SCAN+rVV10": -0.22, "HSE06-D3(BJ)": -0.12, "rev-vdW-DF2": -0.12, "RPBE": 0.28}, "agreement": "The slab's 3 methods with dispersion agree on the sign, and span 0.10 eV, or 45% of r²SCAN+rVV10's value. RPBE, without dispersion, has the opposite sign to r²SCAN+rVV10."}], "rate_constants": {"about": "log₁₀ of rates in s⁻¹ over one saddle at one site, by harmonic transition-state theory. Each takes its method's energies, and r²SCAN+rVV10's quantum vibrations of the atoms that the zero-point terms cover, with those under 50 cm⁻¹ raised to that. The spread is that of the methods with dispersion. It isn't the whole error, since tunnelling, other paths, anharmonic motion and the other atoms' entropy are left out. None is given where a barrier is too low for the theory, or from a molecule that the method binds by under 3kT. They haven't been checked against measurements, and aren't rates of growth or etching.", "tables": [{"of": "From the gas over the saddle. It's for a free site and an ideal gas at 1 Torr, and holds while adsorbed molecules mostly desorb again. None is given where they would mostly fill the site.", "rates": [{"celsius": 25, "log10_per_second": {"r²SCAN+rVV10": -11.3, "CCSD(T) on a cluster": -16.7, "HSE06-D3(BJ)": -13.8, "rev-vdW-DF2": -11.5, "RPBE": -21.6, "ωB97M-V on a cluster": -14.5}, "spread_in_decades": 5.4}, {"celsius": 250, "log10_per_second": {"r²SCAN+rVV10": -5.6, "CCSD(T) on a cluster": -8.7, "HSE06-D3(BJ)": -7.0, "rev-vdW-DF2": -5.7, "RPBE": -11.5, "ωB97M-V on a cluster": -7.4}, "spread_in_decades": 3.1}, {"celsius": 600, "log10_per_second": {"r²SCAN+rVV10": -2.4, "CCSD(T) on a cluster": -4.3, "HSE06-D3(BJ)": -3.3, "rev-vdW-DF2": -2.5, "RPBE": -5.9, "ωB97M-V on a cluster": -3.5}, "spread_in_decades": 1.9}]}, {"of": "From the adsorbed complex over the saddle. The molecule can desorb instead, so this doesn't rank gases by how readily they react.", "rates": [{"celsius": 25, "log10_per_second": {"r²SCAN+rVV10": -11.1, "CCSD(T) on a cluster": -16.3, "HSE06-D3(BJ)": -13.6, "rev-vdW-DF2": -10.3, "RPBE": -16.6, "ωB97M-V on a cluster": -14.3}, "spread_in_decades": 6.0}, {"celsius": 250, "log10_per_second": {"r²SCAN+rVV10": -1.0, "CCSD(T) on a cluster": -4.0, "HSE06-D3(BJ)": -2.5, "rev-vdW-DF2": -0.6, "RPBE": -4.1, "ωB97M-V on a cluster": -2.8}, "spread_in_decades": 3.4}, {"celsius": 600, "log10_per_second": {"r²SCAN+rVV10": 4.3, "CCSD(T) on a cluster": 2.5, "HSE06-D3(BJ)": 3.5, "rev-vdW-DF2": 4.6, "RPBE": 2.5, "ωB97M-V on a cluster": 3.3}, "spread_in_decades": 2.1}]}, {"of": "Backwards from the path's end over the saddle.", "rates": [{"celsius": 25, "log10_per_second": {"r²SCAN+rVV10": 0.1, "CCSD(T) on a cluster": -2.3, "HSE06-D3(BJ)": 0.0, "rev-vdW-DF2": 2.4, "RPBE": 1.7, "ωB97M-V on a cluster": -1.2}, "spread_in_decades": 4.7}, {"celsius": 250, "log10_per_second": {"r²SCAN+rVV10": 5.4, "CCSD(T) on a cluster": 4.0, "HSE06-D3(BJ)": 5.3, "rev-vdW-DF2": 6.7, "RPBE": 6.3, "ωB97M-V on a cluster": 4.6}, "spread_in_decades": 2.7}, {"celsius": 600, "log10_per_second": {"r²SCAN+rVV10": 8.2, "CCSD(T) on a cluster": 7.3, "HSE06-D3(BJ)": 8.1, "rev-vdW-DF2": 9.0, "RPBE": 8.7, "ωB97M-V on a cluster": 7.7}, "spread_in_decades": 1.7}]}]}, "notes": ["The search met a form of the surface 0.05 eV below the one that it began from, and energies count from the lower. A state that doesn't share that form may be too high by about as much."], "states": {"about": "All of these are r²SCAN+rVV10's, unless a key names another method. An atom's number is its place in the cell, and a bonded neighbour is any atom within about 1.3 times the sum of the covalent radii, which at a saddle can be a mere contact. Energies count from the surface before the step, with any arriving gas far away. An imaginary wavenumber is from DFT's curvature along a direction that the optimiser's model gave, so its size is roughly a lower limit. Stiff vibrations are the harmonic ones above 1300 cm⁻¹, of the atoms around the reacting bonds alone. A slab's gap and edges are those of the whole thin slab at its k-points, surface states and underside included, so they aren't the material's own. Where a molecule has no bound empty level, its LUMO is a state of its box. The dipole is the whole cell's, and is positive where its positive end is on top. Bader's charges are from VASP's smooth valence density, in basins that critic2 found, and in tests lay up to 0.23 e from those of our DFT code (about 6% of Si's, and 10% of H's). ", "in_order": [{"state": "the surface before the step", "is": "a minimum", "lengths_Å": {"Si81–O85": 1.61}, "bonded_neighbours_Å": {"Si81": "F111 1.58, O85 1.61, O57 1.61, O78 1.61", "O85": "Si81 1.61, Si61 1.62"}, "bader_charges_e": {"Si81": 3.26, "O85": -1.62}, "gap_eV": {"r²SCAN+rVV10": 6.51, "HSE06-D3(BJ)": 7.54}, "band_edges_from_the_vacuum_eV": {"r²SCAN+rVV10": {"highest_filled": -8.22, "lowest_empty": -1.71}, "HSE06-D3(BJ)": {"highest_filled": -9.09, "lowest_empty": -1.54}}, "dipole_e_Å": -0.15, "angles_deg": {"Si81–O85–Si61": 143}}, {"state": "the arriving gas", "is": "a molecule of H₂O", "lengths_Å": {"O112–H113": 0.96}, "stiff_vibrations_per_cm": [1629, 3778, 3882], "bonded_neighbours_Å": {"O112": "H113 0.96, H114 0.96", "H113": "O112 0.96"}, "bader_charges_e": {"O112": -1.25, "H113": 0.62}, "homo_lumo_gap_eV": {"r²SCAN+rVV10": 7.19, "HSE06-D3(BJ)": 7.95}}, {"state": "the adsorbed complex", "is": "a minimum off the path, the lowest that was found with the gas whole, which may lie at another site", "energy_eV": -0.68, "lengths_Å": {"O112–H113": 0.97, "O112–H102": 1.69, "H113–F111": 1.95}, "stiff_vibrations_per_cm": [1663, 3649, 3766], "bonded_neighbours_Å": {"H102": "O98 0.99", "F111": "Si81 1.59", "O112": "H113 0.97, H114 0.97", "H113": "O112 0.97"}, "bader_charges_e": {"H102": 0.7, "F111": -0.85, "O112": -1.32, "H113": 0.68, "sum over the atoms from the gas": 0.02}, "gap_eV": {"r²SCAN+rVV10": 6.21, "HSE06-D3(BJ)": 7.31}, "dipole_e_Å": -0.07}, {"state": "the path's start", "is": "a minimum", "energy_eV": -0.27, "lengths_Å": {"Si81–O112": 3.9, "O85–H113": 3.74, "O112–H113": 0.97, "Si81–O85": 1.6}}, {"state": "the saddle", "is": "a saddle", "energy_eV": 0.81, "lengths_Å": {"Si81–O112": 1.78, "O85–H113": 1.28, "O112–H113": 1.15, "Si81–O85": 1.87}, "angles_deg": {"H113–O112–Si81": 84, "O85–Si81–O112": 73, "O112–H113–O85": 126, "Si81–O85–H113": 77}, "imaginary_wavenumber_per_cm": 917, "stiff_vibrations_per_cm": [2067, 3787], "bonded_neighbours_Å": {"Si81": "O57 1.62, O78 1.63, O112 1.78, O85 1.87, F111 1.66", "O85": "Si61 1.63, Si81 1.87", "O112": "H114 0.96, H113 1.15, Si81 1.78", "H113": "O112 1.15"}, "bader_charges_e": {"Si81": 3.26, "O85": -1.55, "O112": -1.39, "H113": 0.67, "sum over the atoms from the gas": -0.04}, "gap_eV": {"r²SCAN+rVV10": 6.35, "HSE06-D3(BJ)": 7.38}, "dipole_e_Å": 0.15}, {"state": "the path's end", "is": "a minimum", "energy_eV": 0.0, "lengths_Å": {"Si81–O112": 1.63, "O85–H113": 0.96, "O112–H113": 2.17, "Si81–O85": 2.65}, "stiff_vibrations_per_cm": [3828, 3841], "bonded_neighbours_Å": {"Si81": "O57 1.61, O78 1.61, O112 1.63, F111 1.62", "O85": "H113 0.96, Si61 1.62", "O112": "H114 0.96, Si81 1.63", "H113": "O85 0.96"}, "bader_charges_e": {"Si81": 3.25, "O85": -1.47, "O112": -1.47, "H113": 0.68, "sum over the atoms from the gas": -0.11}, "gap_eV": {"r²SCAN+rVV10": 6.43, "HSE06-D3(BJ)": 7.44}, "dipole_e_Å": 0.13}]}, "structures": {"about": "Positions in Å of the reacting groups and the atoms that hold them, with the vacuum along +z. The minima and saddles are r²SCAN+rVV10's. The slab is periodic in its plane, so two bonded atoms may be printed a cell apart.", "the path's start": "O57 5.73 11.64 11.71; Si61 7.29 15.03 11.80; O78 3.90 13.43 12.38; Si81 5.37 12.84 12.73; O85 6.46 14.01 12.73; F111 5.26 12.25 14.19; O112 8.78 12.82 14.62; H113 9.52 13.41 14.78; H114 9.06 11.96 14.97", "the saddle": "O57 5.86 11.78 11.66; Si61 7.25 15.03 11.79; O78 3.91 13.64 12.38; Si81 5.13 12.66 12.81; O85 6.42 14.01 12.74; F111 4.18 11.43 13.41; O112 5.81 12.83 14.45; H113 6.54 13.55 13.93; H114 6.07 12.03 14.92", "the path's end": "O57 5.72 11.59 11.75; Si61 7.37 15.13 11.75; O78 3.85 13.38 12.42; Si81 4.80 12.19 12.92; O85 6.62 14.11 12.76; F111 3.80 10.98 13.30; O112 5.51 12.49 14.36; H113 6.84 14.07 13.69; H114 5.44 11.77 14.99"}, "notes_on_the_results": {"doubts": ["The path's start lies 0.41 eV above the adsorbed complex. No path up to it was converged, so a higher saddle may lie there."]}, "run_times": ["search for the lowest product with the learned potential PET-MAD and D3(BJ) (114 atoms): 556 s on 16 vCPUs (AMD EPYC).", "search for the step's paths with the learned potential PET-MAD and D3(BJ) (114 atoms): 2,828 s on 16 vCPUs (AMD EPYC).", "starts for a second search with the learned potential PET-MAD and D3(BJ) (114 atoms): 244 s on 8 vCPUs (Intel Xeon).", "searches for saddles and their ends with a learned potential, and not DFT (114 atoms): 60 s on one shared H100.", "single points on a second search's paths with the learned potential PET-MAD and D3(BJ) (114 atoms): 95 s on 4 vCPUs (Intel Xeon).", "first guesses at the step's saddles with the learned potential PET-MAD and D3(BJ) (114 atoms): 506 s on 16 vCPUs (AMD EPYC).", "relaxations with a learned potential, and not DFT (114 atoms): 68 s on one shared H100.", "checks of the proposed structures with the learned potential PET-MAD and D3(BJ) (114 atoms): 33 s on 8 vCPUs (AMD EPYC).", "search for adsorbed complexes with the learned potential PET-MAD and D3(BJ), 2 runs (114 atoms): 824 to 1,389 s each on 16 vCPUs (AMD EPYC).", "single points of a molecule or a capped cluster in HSE06-D3(BJ), ωB97M-V, r²SCAN+rVV10, in a triple-zeta basis, in PySCF, 5 runs (3 to 14 atoms): 12 to 69 s each on 8 vCPUs (AMD EPYC, Intel Xeon).", "CCSD(T) of a molecule or a capped cluster in a triple-zeta basis, with MP2 in a quadruple-zeta one, in PySCF, 2 runs (3 to 11 atoms): 6 to 116 s each on 8 vCPUs (AMD EPYC, Intel Xeon).", "CCSD(T) of a molecule or a capped cluster in a triple-zeta basis, with MP2 in a quadruple-zeta one, in PySCF, 3 runs (14 atoms): 170 to 199 s each on 16 vCPUs (AMD EPYC)."]}